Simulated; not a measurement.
{"formula": "Ge(PO4)F", "space_group": "Pnma", "property": "large polarons", "method": {"name": "r²SCAN, by Fröhlich's model and Feynman's solution of it, from the band masses, the Born charges and the vibrations at Γ", "program": "dft", "known_error": "In our tests on six simple semiconductors and halides, the electrons' coupling lay within 20% of the value that follows from measurements in five (listed by Devreese, arXiv:cond-mat/0004497) and was half of it in CuCl (whose measured phonon we took from memory), and holes, edges of d or f bands and compounds of Pb, Bi or Po weren't tested."}, "notes": ["Masses are in electron masses, at the polar phonons' energy from each band edge, and α is the Fröhlich coupling. The model leaves out short-range forces, which can trap a carrier whatever its α.", "Here k is in the reciprocal vectors of the cell that is given.", "The remaining notes are on the crystal's structure and ground state.", "The gap in r²SCAN is typically 20 to 30% too narrow, by our tests."], "caution": "Some of these results are doubtful; see the notes after them.", "values": {"electron_frohlich_coupling": 2.2, "electron_polaron_binding_meV": 173, "electron_polaron_mass_m_e": 0.77, "hole_frohlich_coupling": null, "hole_polaron_binding_meV": null, "hole_polaron_mass_m_e": null, "mean_longitudinal_polar_phonon_meV": 76}, "structure": {"cell": {"a": 7.194, "b": 6.029, "c": 7.07}, "sites": [["Ge", "4c", 0.127, 0.25, 0.2471], ["P", "4c", 0.3718, 0.25, 0.6191], ["O", "4c", 0.0514, 0.25, 0.9986], ["O", "4c", 0.1985, 0.25, 0.4945], ["O", "8d", 0.13, 0.5514, 0.2538], ["F", "4c", 0.3785, 0.25, 0.1622]], "relaxed_in": "r²SCAN", "starting_structure": "a guess, made by putting other elements into another crystal's structure, and relaxing or resizing it with learned potentials"}, "ground_state": {"method": "r²SCAN", "program": "dft", "energy_above_hull_meV_per_atom": 0, "magnetic_order": "none"}, "notes_on_the_results": {"notes": ["ε∞ is 2.78 and ε₀ is 7.42, and 1/ε∞ − 1/ε₀, as a mean over directions, is 0.222. The longitudinal polar modes that screen most lie between 39 and 151 meV. One mean stands for them only roughly.", "Electrons, at Γ: the conductivity mass is 0.50, and α uses ⟨√m⟩² = 0.51. Summed over the polar modes, α is 2.20, and with a mean phonon of 76 meV the length √(ħ/2mω) is 9.9 Å. The polaron is bound by 173 meV, and its mass is 0.77.", "Holes, at Γ: the conductivity mass is 3.3, and α uses ⟨√m⟩² = 4.9. Summed over the polar modes, α is 6.96, and with a mean phonon of 76 meV the length √(ħ/2mω) is 3.2 Å. The polaron is bound by 609 meV, and its mass is 200. With the band's anisotropy, the coupling is taken to add to the polaron's mass as α = 8.94 would in a round band. By direction and band, the masses run from about 1.6 to 14 or more, so one mass stands for them only roughly. The polaron's binding and mass are unsure, since so strongly coupled a carrier may well trap itself and hop, which a large polaron's model doesn't describe. None of these numbers for the holes counts as a value, since in r²SCAN another valley at a point near k = (0, 0, 0.47), or a flat stretch of the band, lies within 0.05 eV of their edge, and the model leaves that out."]}, "run_times": {"this_property": ["r²SCAN DFPT Γ-point phonons, permittivity and Born charges with their ground state (28 atoms, 36 k-points, further k-points of its own for the field's response): 58 s on 16 vCPUs (AMD EPYC).", "r²SCAN single point with band energies (28 atoms, 36 k-points, bands at 56 k-points): 11 s on 16 vCPUs (AMD EPYC).", "r²SCAN single point with band energies, 3 runs (28 atoms, 36 k-points): from 14 s (bands at 7 k-points) to 19 s (bands at 4 k-points) on 4 vCPUs, summing to 48 s.", "Together these used 22 vCPU-minutes."]}}